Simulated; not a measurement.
{"fragment": "Mo", "formula": "Mo", "covered_by": "Cl*, 8 in the cell, or 7.2 a nm²", "face": "Mo(321)", "about": "Part of a network of reactions for the thermal atomic layer deposition of Mo on itself. The slab was cut from the crystal at rev-vdW-DF2's lattice (a = 3.149 Å), and is 8.2 Å thick, with its lowest 45% of atoms held. It has narrow (110) terraces, between close-packed steps. In rev-vdW-DF2's tests of this slab with Cl, CO and an adatom, a finer k-mesh than the energies' moved an energy of adsorption by up to 0.02 eV (0.9%), a wider cell (where the site was the same) by 0.010 eV (0.5%), and more held layers by 0.007 eV (0.4%), where the percentages are of those energies' mean size.", "method": "Plane-wave PAW DFT in our DFT code. rev-vdW-DF2 made the structures and vibrations, from starts that learned potentials proposed, and r²SCAN+rVV10, optB88-vdW and RPBE are single points on those structures. optB88-vdW is close kin to rev-vdW-DF2, so their agreement shows little. RPBE has no dispersion, so it binds large fragments too weakly, to the slab and to each other. A star marks what is adsorbed. Energies are electronic, with no zero-point energy unless they say so. PET-MAD ran with D3 dispersion. The slab is Mo66, with its lowest 30 atoms held, in a cell of 1.11 nm² by 22.5 Å, with a dipole correction. Its k-mesh is 2×2 shifted for structures and 3×3 for energies, which are extrapolated from a Gaussian smearing of 0.2 eV. Each energy had a search for lower electronic states. rev-vdW-DF2's also tested for a magnet, and the other methods have spin only where it found one. In a bond or a structure the slab's atoms are marked (s) and the layer's (l), and z is from the slab's highest atom under the layer alone. Atoms count as bonded within 1.22 times the sum of their covalent radii plus 0.1 Å, and hollows of different stacking aren't told apart. Wavenumbers are with the slab held still, so by the reduced mass the stretch of a bond to one of its atoms is too low, by up to about half where that atom is much the lighter. The layer is held still too, so the stretch of a heavy atom's bond to one of its light atoms can be several times too low. The layer's copies are spectators, and whatever the equation names is added to them. Every structure has that same count, which stay whole on the slab but are arranged anew, and its energy is taken against the layer alone, as its own search arranged it, which needn't be the lowest way. What is added can squeeze the spectators into the rest of a small cell, which can cost more than on a wide face at this coverage. Only a metal atom that is added, bare or in a complex, may bond to spectators, and not if one of its ligands is their like. Any other bond to one counts as another species, and so as another step. Whether such a layer would form, or last at a process's temperature, isn't tested here.", "the_layer_alone_in_rev-vdW-DF2": {"copies_by_their_bonds": {"Cl to 2 Mo": 5, "Cl to 3 Mo": 3}}, "known_errors": ["Against 9 binding energies of H, O and small molecules on Ru, Rh and Ir, derived from measurements, the mean absolute error was 0.33 eV (29% of the mean size) in rev-vdW-DF2, 0.49 (43%) in r²SCAN+rVV10, 0.33 (29%) in optB88-vdW and 0.29 (25%) in RPBE. In rev-vdW-DF2, all of them were too strong. RPBE's error is mostly that of NH₃ and two alkanes, which it binds too weakly or not at all. In rev-vdW-DF2, 7 differences between them of over 0.2 eV (0.61 on average) were 25% off, and 100% had the right sign. So rev-vdW-DF2 missed our pass mark (0.2 eV and 25%, with differences under 50% off and 85% right in sign). Trends between faces are barely tested. No measured case had a halogen, a precursor or a large ligand, or was on Mo or a compound.", "That check is of clean faces. Among spectators only two values were checked, water's binding among O on Ru and CO's barrier to burning among O on Rh (with 0.44 of a layer, against the measured 0.5), and the mean absolute error was 0.18 eV (20% of the mean size) in rev-vdW-DF2, 0.33 (37%) in r²SCAN+rVV10, 0.18 (21%) in optB88-vdW and 0.27 (30%) in RPBE. These are too few for a pass.", "A lower arrangement may exist. A fragment that is no step's reactant has seldom had such a start.", "Of 161 random states and tops on covered faces, a search twice as long from another seed found one lower by over 0.1 eV for 29 (18%), by 1.12 eV at most, and only a higher one for 25. It found one for 1 of the 2 that had none.", "In 14 random cases with no spin in the narrower cells, VASP's r²SCAN+rVV10 gave the saddles' heights over their two ends within 0.008 eV of this program's on average (1.0% of their mean size), and 0.04 eV at worst."], "search": "The learned potential PET-MAD relaxed 62 starts, and then 32 changes to the lowest. Another learned potential relaxed the lowest again. DFT relaxed 4 of the proposed structures.", "reaction": "Mo(solid) → Mo*", "its_energy_eV": {"covered": {"rev-vdW-DF2": 0.54, "r²SCAN+rVV10": 0.57, "optB88-vdW": 0.53, "RPBE": 0.6, "range": "0.07 eV, 12% of their mean size (0.04 eV without RPBE)", "signs": "agree"}, "clean": {"rev-vdW-DF2": 0.53, "r²SCAN+rVV10": 0.58, "optB88-vdW": 0.5, "RPBE": 0.5}}, "rise_from_the_clean_face_eV": {"rev-vdW-DF2": 0.01, "r²SCAN+rVV10": -0.01, "optB88-vdW": 0.03, "RPBE": 0.1, "range": "0.11 eV, of values near zero (0.04 eV without RPBE)", "signs": "too near zero to tell"}, "in_rev-vdW-DF2": {"bonded": "Mo to 6 Mo; Mo to a spectator's Cl (×2)", "bonded_on_the_clean_face": "Mo to 6 Mo", "bonds_to_the_slab_Å": {"Mo1–Mo(s)": [2.5, 2.57, 2.7, 3.03, 3.04, 3.04]}, "bader_charge_e": 0.43, "work_function_eV": {"the_layer_alone": 5.08, "with_it": 4.95}, "wavenumbers_cm-1": "122 171 197", "to_the_nearest_spectators_Å": ["Mo1–Cl(l) 2.39", "Mo1–Cl(l) 2.54", "Mo1–Cl(l) 3.88"], "structure_Å": "Mo1 0.00 0.00 0.60; Mo(s) 1.01 -1.71 -1.70; Mo(s) -1.00 0.21 -1.68; Mo(s) -0.03 2.66 -0.84; Mo(s) 1.96 0.72 -0.90; Mo(s) -0.94 -2.43 -0.12; Mo(s) -2.89 -0.60 -0.14; Cl(l) -0.47 2.11 1.62; Cl(l) 0.41 -2.15 1.90; Cl(l) -3.63 0.38 1.90"}, "run_times": ["a search for a fragment's layers with the learned potential PET-MAD (84 atoms): 1,745 s on 16 vCPUs (AMD EPYC).", "anneals by molecular dynamics, and relaxations with a learned potential, and not DFT (74 atoms): 164 s on one shared H100.", "relaxations with a learned potential, and not DFT, 2 runs (74 to 75 atoms): 1 s each on one shared H100.", "rev-vdW-DF2 relaxation of a slab in our DFT code, 8 runs (74 to 75 atoms): 88 to 327 s each on 16 vCPUs (AMD EPYC, Intel Xeon).", "rev-vdW-DF2 single point on a slab in our DFT code, with a search for lower electronic states, 4 runs (74 to 75 atoms): 55 to 885 s each on 16 vCPUs (AMD EPYC, Intel Xeon).", "a search for a fragment's poses with the learned potential PET-MAD (67 atoms): 94 s on 16 vCPUs (AMD EPYC).", "a search for a fragment's poses among spectators with the learned potential PET-MAD (75 atoms): 256 s on 16 vCPUs (AMD EPYC).", "r²SCAN+rVV10 single point on a slab in our DFT code, with a search for lower electronic states, 2 runs (74 to 75 atoms): 195 to 205 s each on 16 vCPUs (AMD EPYC).", "optB88-vdW single point on a slab in our DFT code, with a search for lower electronic states, 2 runs (74 to 75 atoms): 68 to 134 s each on 16 vCPUs (Intel Xeon).", "RPBE single point on a slab in our DFT code, with a search for lower electronic states, 2 runs (74 to 75 atoms): 41 to 107 s each on 16 vCPUs (AMD EPYC, Intel Xeon).", "rev-vdW-DF2 force constants of an adsorbate by finite differences in our DFT code (75 atoms): 129 s on 16 vCPUs (AMD EPYC)."]}